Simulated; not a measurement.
{"formula": "NH4FeBr3", "space_group": "P1", "property": "a calculation that gave no result", "of": {"calculation": "a slab", "settings": {"faces": 3, "most_electrons": 3000, "hybrid_electrons": 1650, "states": true, "thickness": 12, "hybrid": true}, "face": "(1 1 1)", "cut": "2 of 2"}, "method": {"name": "a slab, for the crystal as relaxed in r²SCAN+U+rVV10 (U = 2.5 eV on Fe)", "program": "dft"}, "notes": ["The remaining notes are on the crystal's structure and ground state.", "In our tests on five chlorides and bromides, the gap in r²SCAN with a U was up to 1.5 eV too narrow.", "r²SCAN+U+rVV10 can choose the wrong magnetic order, or give one to a crystal that really has none.", "With a U, an order of the d orbitals can distort a crystal far more than it really does."], "caution": "Some of these results are doubtful; see the notes after them.", "structure": {"cell": {"a": 6.373, "b": 7.269, "c": 7.359, "alpha": 60.9, "beta": 85.46, "gamma": 83.7}, "sites": [["N", "1a", 0, 0, 0], ["N", "1a", 0.4675, 0.6527, 0.7014], ["H", "1a", 0.0056, 0.1304, 0.8542], ["H", "1a", 0.1313, 0.9839, 0.0795], ["H", "1a", 0.3206, 0.6157, 0.7711], ["H", "1a", 0.4704, 0.6623, 0.5568], ["H", "1a", 0.4975, 0.796, 0.6871], ["H", "1a", 0.5767, 0.5361, 0.7935], ["H", "1a", 0.868, 0.0213, 0.0796], ["H", "1a", 0.9936, 0.8648, 0.9881], ["Fe", "1a", 0.2465, 0.326, 0.3556], ["Fe", "1a", 0.7477, 0.3227, 0.3572], ["Br", "1a", 0.0045, 0.5195, 0.0212], ["Br", "1a", 0.0393, 0.0006, 0.4798], ["Br", "1a", 0.4572, 0.6535, 0.226], ["Br", "1a", 0.4917, 0.1315, 0.684], ["Br", "1a", 0.5459, 0.185, 0.1629], ["Br", "1a", 0.9493, 0.4705, 0.5417]], "relaxed_in": "r²SCAN+U+rVV10 (U = 2.5 eV on Fe)", "starting_structure": "a calculated one from the Materials Project"}, "ground_state": {"method": "r²SCAN+U+rVV10", "program": "dft", "energy_above_hull_meV_per_atom": 5, "magnetic_order": "antiferromagnetic"}, "notes_on_the_results": {"notes": ["Those differ slightly, which adds to the error of any difference between the runs, and can by itself fail a check.", "The slab of (1 1 1) gave no values. A run needed more time or memory than it was given.", "The remaining notes are on the crystal's structure and ground state.", "The crystal's relaxation began in space group P6_3 with 18 atoms in the primitive cell, and didn't keep that symmetry."]}, "run_times": {"this_calculation": ["The learned potential PET-OMat, first guess at the structure, which DFT may not use (36 atoms): 14 s on 4 vCPUs (Intel Xeon).", "The learned potential PET-OMat, screening and relaxations of candidate slabs, 9 runs: from 10 s (at most 96 atoms) to 29 min (at most 200 atoms, 8 faces) on 16 vCPUs (AMD EPYC), summing to 80 min.", "r²SCAN+U+rVV10 single point, with its SCF unconverged, 3 runs (180 atoms, spin-polarised, cell with vacuum): from 45 min (6 k-points) to 2.6 h (24 k-points) on 32 vCPUs (Intel Xeon), summing to 4.6 h.", "r²SCAN+U+rVV10 single point, 2 runs (180 atoms, 6 k-points, spin-polarised, cell with vacuum): 2.4 to 2.9 h each on 32 vCPUs.", "r²SCAN+U+rVV10 single point, 14 runs (spin-polarised): from 25 s (36 atoms, 24 k-points) to 38 min (180 atoms, 6 k-points, cell with vacuum) on 16 vCPUs, summing to 2.5 h.", "r²SCAN+U+rVV10 single point (180 atoms, 24 k-points, spin-polarised, cell with vacuum): 49 min on 32 vCPUs (Intel Xeon).", "r²SCAN+U+rVV10 single point, out of memory, 2 runs (180 atoms, 24 k-points, spin-polarised, cell with vacuum): 20 to 22 s each on 32 vCPUs.", "r²SCAN+U+rVV10 single point with band energies, 2 runs (36 atoms, bands at 1 k-point, spin-polarised): 25 s (12 k-points) and 34 s (18 k-points) on 16 vCPUs (Intel Xeon).", "HSE06 single point with band energies (36 atoms, 12 k-points, bands at 1 k-point, spin-polarised): 1.9 min on 16 vCPUs (Intel Xeon).", "Together these used 403 vCPU-hours."]}}